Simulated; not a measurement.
{"formula": "Mg3Zr5", "space_group": "Pmm2", "property": "plasma frequency and Fermi velocity", "method": {"name": "r²SCAN", "program": "The DFT code and BoltzTraP2 26.3.1", "known_error": "In our tests on 28 metals, its plasma frequencies missed the measured ones by 13% in the median and were mostly too high, most of all in the magnets Fe and FeSn, at 1.7 and 2.6 times the measured."}, "notes": ["BoltzTraP2 interpolated the bands from 516 irreducible k-points. The sums over the Fermi surface are at 300 K, without spin–orbit coupling. The plasma frequency is Drude's, unscreened. All electrons are taken to have one mean free path λ, which isn't calculated. Correlations that make electrons heavier are left out."], "structure": {"cell": {"a": 3.195, "b": 6.403, "c": 8.989}, "sites": [["Mg", "1a", 0, 0, 0], ["Mg", "2h", 0.5, 0.2521, 0.2391], ["Zr", "1a", 0, 0, 0.4948], ["Zr", "1b", 0, 0.5, 0.4987], ["Zr", "1b", 0, 0.5, 0.9853], ["Zr", "2h", 0.5, 0.2534, 0.7436]], "relaxed_in": "r²SCAN", "starting_structure": "a calculated one from the Alexandria database"}, "values": {"plasma_frequency_eV": 2.09, "rms_fermi_velocity_1e5_m_per_s": 2.28, "resistivity_times_mean_free_path_1e-16_ohm_m2": 28.0, "lowest_plasma_frequency_eV": 1.21, "highest_plasma_frequency_eV": 2.99, "resistivity_times_mean_free_path_along_best_axis_1e-16_ohm_m2": 15.1, "resistivity_times_mean_free_path_along_worst_axis_1e-16_ohm_m2": 69.7}, "ground_state": {"method": "r²SCAN", "program": "dft", "energy_above_hull_meV_per_atom": 54, "magnetic_order": "none"}, "notes_on_the_results": {"notes": ["The plasma frequency is 2.99 eV along a, 1.66 along b and 1.21 along c, with a root mean square of 2.09. On their own k-mesh, these sums have 0.74 states per eV and atom at the Fermi level.", "The resistivity times λ is 15.1 × 10⁻¹⁶ Ω m² along a, 37.7 along b and 69.7 along c, with a harmonic mean of 28.0."]}, "run_times": {"this_property": ["r²SCAN single point with band energies (8 atoms, 216 k-points, bands at 84 k-points): 27 s on 4 vCPUs (AMD EPYC).", "r²SCAN single point with band energies, 4 runs (8 atoms, 216 k-points): from 14 s (bands at 210 k-points) to 22 s (bands at 320 k-points) on 16 vCPUs (AMD EPYC), summing to 72 s.", "BoltzTraP2, band interpolation and Boltzmann transport, 3 runs (8 atoms, 7 bands): from 3 s (210 irreducible k-points) to 7 s (516 irreducible k-points) on 4 vCPUs (Intel Xeon), summing to 15 s.", "Together these used 22 vCPU-minutes."]}}